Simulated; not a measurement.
{"title": "Later ligand exchange, on amorphous SiO₂ with 4.1 OH per nm²: first Mn(iPr-amd)₂ binds at O–H and loses iPr-amd as HiPr-amd; and in this step the grafted group loses iPr-amd as HiPr-amd to another O–H", "sort": "later ligand exchange", "process": "Steps of this sort occur in a precursor's half-cycle of atomic layer deposition. These molecules and this surface are one of many combinations that were calculated for comparison, and need not be a working process.", "equation": "O–H* + O–Mn(iPr-amd)* → (O)₂Mn* + HiPr-amd", "notation": "A star marks what is bound to the surface. The atoms before a grafted atom count the surface's hydrogens that its ligands have taken, and it may be bonded to more. iPr-amd is N,N'-diisopropylacetamidinato.", "surface": "amorphous SiO₂ with 4.1 OH per nm², carrying the product of O–H* + Mn(iPr-amd)₂ → O–Mn(iPr-amd)* + HiPr-amd. Its Mn atom is bonded to one O and one OH of the face's own", "molecules": ["Mn(iPr-amd)₂, bis(N,N'-diisopropylacetamidinato)manganese", "HiPr-amd, N,N'-diisopropylacetamidine"], "series": [{"series": "on amorphous SiO₂ with 4.1 OH per nm²: first M(iPr-amd)₂ binds at O–H and loses iPr-amd as HiPr-amd; and in this step the grafted group loses iPr-amd as HiPr-amd to another O–H", "what_changes": "the central atom M", "here": "Mn"}, {"series": "on amorphous SiO₂ with 4.1 OH per nm²: first MnL₂ binds at O–H and loses L as HL; and in this step the grafted group loses L as HL to another O–H", "what_changes": "the ligand L", "here": "iPr-amd"}], "method": {"slab": "The slab was cut from a glass that the learned potential PET-MAD-S 1.6 quenched from the melt, and that r²SCAN+rVV10 relaxed to zero stress. Its lower part is held, and the cut bonds there are capped with H or OH. That potential chose which silanols to condense, and annealed the top, and r²SCAN+rVV10 then chose among several forms. This is one patch of 1.5 nm² of one glass, whose sites differ from each other and from other patches'. It has strained small rings, and hollows about 5 Å deep. The first exchange was kept to silanols with another Si's within 3.2 Å, so that a second is in reach. For this record DFT relaxed all but the 34 held atoms of the slab's 128 (MnSi₂₉C₈H₂₈N₂O₆₀), in a periodic cell of 12.05 by 12.04 Å at 91° (1.45 nm²) that is 27.5 Å high.", "dft": "Plane-wave PAW DFT in our DFT code, with a cutoff of 540 eV (around which the plane waves fade out), the Γ point alone, Gaussian smearing of 0.01 eV and a dipole correction. Each gas is one molecule in a box, at the same cutoff. Structures were converged on r²SCAN+rVV10's own forces, to 0.03 eV/Å unless a doubt says otherwise, by our optimiser, in which a learned potential only chooses the next point. Each energy is then a single point with a search for lower electronic states, magnetic ones included. The values in HSE06-D3(BJ), rev-vdW-DF2, RPBE and ωB97M-V are such single points on r²SCAN+rVV10's structures, and not those methods' own minima or saddles. RPBE has no dispersion term, so can put a state that dispersion binds, as it does a large adsorbed molecule, far too high. The values on a finer k-mesh are single points on the same structures. VASP 6.6.1 repeated r²SCAN+rVV10's single points, with its own PAW datasets and a cutoff of 600 eV.", "search": "Paths were searched with the potential PET-MAD (PET-MAD-S 1.6, learned from r²SCAN without spin), with D3(BJ) added. From 10 choices of reacting atoms it relaxed 278 poses with the bonds half made, tried to climb from 33 of them to saddles, and drove the bonds from 20 other starts, and found 44 paths, repeats included. The choices were of these sorts: at an OH bonded to one Mn and one Si, with that group's own hydrogen; at an OH bonded to one Si, with that group's own hydrogen; at an OH bonded to one Mn and one Si, with the proton of a neighbour, an OH bonded to one Si. A second learned potential made 192 further searches for saddles. 9 of the lowest paths were then tried in DFT. The record gives one that runs downhill from the gas if there is one, and otherwise the lowest, preferring those without side reactions. Each saddle has a negative curvature in DFT, and was followed down on both sides. A lower path, or another reaction altogether, may exist.", "zero_point_terms": "They are harmonic, from the vibrations of 12 atoms at and around the reacting bonds, with all the others held. Each is for r²SCAN+rVV10's own states, and needn't suit a method whose value is between others. None is given for a value whose free molecule isn't wholly among those atoms."}, "known_errors": ["This sort of step missed our check against measurements. Against 4 measured apparent activation energies, of silanes with silica's OH and of water with Al–CH₃, with zero-point terms added, r²SCAN+rVV10 was off by 0.27 eV on average (31% of their mean size), and too low in 2. On the same structures the error was 0.26 eV (30%) in HSE06-D3(BJ), 0.28 eV (33%) in rev-vdW-DF2, 0.48 eV (56%) in RPBE. Of 5 differences over 0.3 eV between those cases, r²SCAN+rVV10 had the right sign in 3, and was off by 0.45 eV (55%) on average. One reference was measured in supercritical CO₂, and one is our slope through two measured rates. No barrier of a metal precursor, or on a nitride, was checked. As a rough test of energies, one molecule's ligand exchanges in r²SCAN+rVV10 released this share of a whole cycle's measured heat, which includes the film's condensation: 72% for Al₂O₃.", "In 97 random steps of this kind, searched with one potential, a second search with twice the tries found a path more than 0.1 eV lower, or one with no barrier, in 16, where barriers averaged 0.9 eV. Three slower ones hadn't ended, and neither search can find a mechanism that wasn't among its routes.", "On our structures, mostly of non-metals, VASP's single points repeated 133 of r²SCAN+rVV10's barriers to 0.008 eV on average (1% of their mean size), and 159 reaction energies to 0.012 eV (1%). A finer k-mesh moved such values by under 0.01 eV on average (under 1%), and by 0.17 eV at most.", "Energies are electronic ones, extrapolated to no smearing, with no zero-point, thermal or entropy terms and no spin–orbit coupling. They hold for this slab and coverage, and the slab's size wasn't varied for this case."], "reacting_bonds": {"site_and_mechanism": "at an OH bonded to one Mn and one Si, with that group's own hydrogen", "bonds_to_form": ["H97–N108"], "bonds_to_break": ["O96–H97"], "bonds_free_to_break_or_stay": ["Mn101–N105", "Mn101–N108"]}, "outcome": "One saddle was found on the path. The path's largest rise is from the path's end to the products apart.", "values": [{"quantity": "barrier", "definition": "The energy of the saddle less that of the surface before the step. The path itself starts 0.09 eV above the latter, and no barrier between those two was calculated.", "eV": {"r²SCAN+rVV10": 0.16, "HSE06-D3(BJ)": 0.16, "rev-vdW-DF2": 0.11, "RPBE": 0.1, "ωB97M-V": 0.26, "r²SCAN+rVV10 on a finer k-mesh": 0.16, "r²SCAN+rVV10 in VASP": 0.15}, "agreement": "The slab's 4 methods with dispersion span 0.15 eV, or 94% of r²SCAN+rVV10's value.", "zero_point_term_to_add_eV": {"r²SCAN+rVV10": -0.1}}, {"quantity": "reverse barrier", "definition": "The energy of the saddle less that of the path's end.", "eV": {"r²SCAN+rVV10": 0.53, "HSE06-D3(BJ)": 0.55, "rev-vdW-DF2": 0.52, "RPBE": 0.51, "ωB97M-V": 0.65, "r²SCAN+rVV10 on a finer k-mesh": 0.53, "r²SCAN+rVV10 in VASP": 0.53}, "agreement": "The slab's 4 methods with dispersion span 0.13 eV, or 25% of r²SCAN+rVV10's value.", "zero_point_term_to_add_eV": {"r²SCAN+rVV10": -0.15}}, {"quantity": "largest rise", "definition": "Each method's own largest rise from one state to a later one, between the reactants and the products, among the states that it calculated. In r²SCAN+rVV10 it's from the path's end to the products apart.", "eV": {"r²SCAN+rVV10": 1.84, "HSE06-D3(BJ)": 1.92, "rev-vdW-DF2": 1.67, "RPBE": 0.34, "ωB97M-V": 2.0, "r²SCAN+rVV10 on a finer k-mesh": 1.84}, "agreement": "The slab's 4 methods with dispersion span 0.33 eV, or 18% of r²SCAN+rVV10's value."}, {"quantity": "reaction energy", "definition": "The energy of the products apart less that of the surface before the step. It's negative where the step releases energy. The surface after was relaxed from this path's end, and may not be in its lowest form.", "eV": {"r²SCAN+rVV10": 1.47, "HSE06-D3(BJ)": 1.52, "rev-vdW-DF2": 1.26, "RPBE": -0.07, "ωB97M-V": 1.61, "r²SCAN+rVV10 on a finer k-mesh": 1.47}, "agreement": "The slab's 4 methods with dispersion agree on the sign, and span 0.35 eV, or 24% of r²SCAN+rVV10's value. RPBE, without dispersion, has the opposite sign to r²SCAN+rVV10."}, {"quantity": "reaction energy to the lowest product found", "definition": "The same equation's energy, to the lowest product of a separate search over sites and conformers, which a learned potential proposed and DFT relaxed. No path to that product was calculated. This case's series take this value. Its route or site, before it relaxed: at an OH bonded to one Si, with that group's own hydrogen. In it O99 is bonded to Si79 and Mn101; Mn101 is bonded to O99, O98 and O96.", "eV": {"r²SCAN+rVV10": 0.98, "HSE06-D3(BJ)": 1.05, "rev-vdW-DF2": 0.91, "RPBE": -0.19, "ωB97M-V": 1.05, "r²SCAN+rVV10 on a finer k-mesh": 0.98}, "agreement": "The slab's 4 methods with dispersion agree on the sign, and span 0.14 eV, or 14% of r²SCAN+rVV10's value. RPBE, without dispersion, has the opposite sign to r²SCAN+rVV10."}, {"quantity": "reaction energy before anything leaves", "definition": "The energy of the path's end less that of the surface before the step.", "eV": {"r²SCAN+rVV10": -0.37, "HSE06-D3(BJ)": -0.39, "rev-vdW-DF2": -0.41, "RPBE": -0.41, "ωB97M-V": -0.39, "r²SCAN+rVV10 on a finer k-mesh": -0.37, "r²SCAN+rVV10 in VASP": -0.37}, "agreement": "The slab's 4 methods with dispersion agree on the sign, and span 0.04 eV, or 11% of r²SCAN+rVV10's value. RPBE, without dispersion, has the same sign as r²SCAN+rVV10.", "zero_point_term_to_add_eV": {"r²SCAN+rVV10": 0.05}}, {"quantity": "desorption energy of what leaves", "definition": "The energy of the products apart less that of the path's end. It includes the surface's relaxation afterwards, and no barrier to it was searched for.", "eV": {"r²SCAN+rVV10": 1.84, "HSE06-D3(BJ)": 1.92, "rev-vdW-DF2": 1.67, "RPBE": 0.34, "ωB97M-V": 2.0, "r²SCAN+rVV10 on a finer k-mesh": 1.84}, "agreement": "The slab's 4 methods with dispersion agree on the sign, and span 0.33 eV, or 18% of r²SCAN+rVV10's value. RPBE, without dispersion, has the same sign as r²SCAN+rVV10."}], "rate_constants": {"about": "log₁₀ of rates in s⁻¹ over one saddle at one site, by harmonic transition-state theory. Each takes its method's energies, and r²SCAN+rVV10's quantum vibrations of the atoms that the zero-point terms cover, with those under 50 cm⁻¹ raised to that. The spread is that of the methods with dispersion. It isn't the whole error, since tunnelling, other paths, anharmonic motion and the other atoms' entropy are left out. None is given where a barrier is too low for the theory, or from a molecule that the method binds by under 3kT. They haven't been checked against measurements, and aren't rates of growth or etching.", "tables": [{"of": "From the surface before the step over the saddle. The products lie above this saddle, so the whole step can be far slower.", "rates": [{"celsius": 100, "log10_per_second": {"r²SCAN+rVV10": 11.8, "HSE06-D3(BJ)": 11.7, "rev-vdW-DF2": null, "RPBE": null, "ωB97M-V": 10.4}}, {"celsius": 200, "log10_per_second": {"r²SCAN+rVV10": 11.9, "HSE06-D3(BJ)": 11.9, "rev-vdW-DF2": null, "RPBE": null, "ωB97M-V": 10.9}}, {"celsius": 300, "log10_per_second": {"r²SCAN+rVV10": 12.1, "HSE06-D3(BJ)": 12.0, "rev-vdW-DF2": null, "RPBE": null, "ωB97M-V": 11.2}}, {"celsius": 400, "log10_per_second": {"r²SCAN+rVV10": 12.1, "HSE06-D3(BJ)": 12.1, "rev-vdW-DF2": null, "RPBE": null, "ωB97M-V": 11.4}}]}, {"of": "Backwards from the path's end over the saddle. The molecule can desorb instead, so this doesn't rank gases by how readily they react.", "rates": [{"celsius": 100, "log10_per_second": {"r²SCAN+rVV10": 7.5, "HSE06-D3(BJ)": 7.2, "rev-vdW-DF2": 7.6, "RPBE": 7.8, "ωB97M-V": 5.8}, "spread_in_decades": 1.8}, {"celsius": 200, "log10_per_second": {"r²SCAN+rVV10": 8.6, "HSE06-D3(BJ)": 8.4, "rev-vdW-DF2": 8.7, "RPBE": 8.9, "ωB97M-V": 7.3}, "spread_in_decades": 1.4}, {"celsius": 300, "log10_per_second": {"r²SCAN+rVV10": 9.4, "HSE06-D3(BJ)": 9.2, "rev-vdW-DF2": 9.5, "RPBE": 9.6, "ωB97M-V": 8.3}, "spread_in_decades": 1.2}, {"celsius": 400, "log10_per_second": {"r²SCAN+rVV10": 9.9, "HSE06-D3(BJ)": 9.7, "rev-vdW-DF2": 10.0, "RPBE": 10.1, "ωB97M-V": 9.0}, "spread_in_decades": 1.0}]}]}, "notes": ["VASP ended with another total moment in the surface after the step, so its values from there aren't repeats of the same electronic state, and are left out."], "states": {"about": "All of these are r²SCAN+rVV10's, unless a key names another method. An atom's number is its place in the cell, and a bonded neighbour is any atom within about 1.3 times the sum of the covalent radii, which at a saddle can be a mere contact. Energies count from the surface before the step, with any arriving gas far away. An imaginary wavenumber is from DFT's curvature along a direction that the optimiser's model gave, so its size is a lower limit. Stiff vibrations are the harmonic ones above 1300 cm⁻¹, of the atoms around the reacting bonds alone. Atoms' moments are Hirshfeld's. A slab's gap and edges are those of the whole thin slab at its k-points, surface states and underside included, so they aren't the material's own. Where a molecule has no bound empty level, its LUMO is a state of its box. The dipole is the whole cell's, and is positive where its positive end is on top.", "in_order": [{"state": "the surface before the step", "is": "a minimum", "energy_eV": 0.0, "lengths_Å": {"H97–N108": 4.17, "O96–H97": 0.97, "Mn101–N105": 2.06, "Mn101–N108": 2.08}, "stiff_vibrations_per_cm": [1325, 1332, 1460, 1490, 2960, 2981, 3685], "bonded_neighbours_Å": {"O96": "H97 0.97, Si72 1.63, Mn101 2.21", "H97": "O96 0.97", "Mn101": "O98 1.92, O96 2.21, N105 2.06, N108 2.08", "N105": "C106 1.34, C103 1.45, Mn101 2.06", "N108": "C106 1.33, C109 1.44, Mn101 2.08"}, "bader_charges_e": {"O96": -1.47, "H97": 0.64, "Mn101": 1.43, "N105": -1.32, "N108": -1.33}, "moments_muB": {"cell": 5.0, "Mn101": 4.58}, "gap_eV": {"r²SCAN+rVV10": 2.61, "HSE06-D3(BJ)": 3.6}, "band_edges_from_the_vacuum_eV": {"r²SCAN+rVV10": {"highest_filled": -4.23, "lowest_empty": -1.62}, "HSE06-D3(BJ)": {"highest_filled": -4.99, "lowest_empty": -1.39}}, "dipole_e_Å": -0.2}, {"state": "the path's start", "is": "a minimum", "energy_eV": 0.09, "lengths_Å": {"H97–N108": 2.01, "O96–H97": 0.98, "Mn101–N105": 2.04, "Mn101–N108": 2.14}}, {"state": "the saddle", "is": "a saddle", "energy_eV": 0.16, "lengths_Å": {"H97–N108": 1.42, "O96–H97": 1.12, "Mn101–N105": 2.04, "Mn101–N108": 2.27}, "angles_deg": {"O96–H97–N108": 153, "Mn101–N108–H97": 65}, "imaginary_wavenumber_per_cm": 562, "stiff_vibrations_per_cm": [1338, 1342, 1416, 1507, 1739, 3004, 3018], "bonded_neighbours_Å": {"O96": "H97 1.12, Si72 1.61, Mn101 2.14", "H97": "O96 1.12", "Mn101": "O98 1.88, O96 2.14, N105 2.04, N108 2.27", "N105": "C106 1.32, C103 1.45, Mn101 2.04", "N108": "C106 1.35, C109 1.46, Mn101 2.27"}, "bader_charges_e": {"O96": -1.52, "H97": 0.61, "Mn101": 1.44, "N105": -1.34, "N108": -1.31}, "moments_muB": {"cell": 5.0, "Mn101": 4.59}, "gap_eV": {"r²SCAN+rVV10": 3.26, "HSE06-D3(BJ)": 4.37}, "dipole_e_Å": 0.32}, {"state": "the path's end", "is": "a minimum", "energy_eV": -0.37, "lengths_Å": {"H97–N108": 1.02, "O96–H97": 1.93, "Mn101–N105": 2.08, "Mn101–N108": 2.75}, "stiff_vibrations_per_cm": [1339, 1347, 1432, 1502, 1610, 3012, 3059, 3307], "bonded_neighbours_Å": {"O96": "Si72 1.58, Mn101 1.93", "H97": "N108 1.02", "Mn101": "O98 1.89, O96 1.93, N105 2.08", "N105": "C106 1.31, C103 1.46, Mn101 2.08", "N108": "H97 1.02, C106 1.35, C109 1.47"}, "bader_charges_e": {"O96": -1.56, "H97": 0.46, "Mn101": 1.45, "N105": -1.33, "N108": -1.27}, "moments_muB": {"cell": 5.0, "Mn101": 4.56, "O96": 0.11, "O98": 0.11}, "gap_eV": {"r²SCAN+rVV10": 3.08, "HSE06-D3(BJ)": 4.56}, "dipole_e_Å": 0.53}, {"state": "the surface after the step", "is": "a minimum", "bonded_neighbours_Å": {"O96": "Si72 1.60, Mn101 1.82", "Mn101": "O96 1.82, O98 1.84"}, "bader_charges_e": {"O96": -1.5, "Mn101": 1.43}, "moments_muB": {"cell": 5.0, "Mn101": 4.69, "O96": 0.12, "O98": 0.11}, "gap_eV": {"r²SCAN+rVV10": 3.7, "HSE06-D3(BJ)": 5.06}, "band_edges_from_the_vacuum_eV": {"r²SCAN+rVV10": {"highest_filled": -6.7, "lowest_empty": -3.0}, "HSE06-D3(BJ)": {"highest_filled": -7.77, "lowest_empty": -2.71}}, "dipole_e_Å": -0.1}, {"state": "the leaving gas", "is": "a molecule of C₈H₁₈N₂", "lengths_Å": {"H97–N108": 1.01}, "stiff_vibrations_per_cm": [1349, 1365, 1512, 1671, 2941, 3055, 3605], "bonded_neighbours_Å": {"H97": "N108 1.01", "N105": "C106 1.28, C103 1.45", "N108": "H97 1.01, C106 1.37, C109 1.46"}, "bader_charges_e": {"H97": 0.38, "N105": -1.26, "N108": -1.21}, "homo_lumo_gap_eV": {"r²SCAN+rVV10": 4.92, "HSE06-D3(BJ)": 5.2}}]}, "structures": {"about": "Positions in Å of the reacting groups and the atoms that hold them, with the vacuum along +z. The slab is periodic in its plane, so two bonded atoms may be printed a cell apart. The minima and saddles are r²SCAN+rVV10's.", "the path's start": "Si72 8.44 6.64 14.68; O96 7.36 6.07 15.77; H97 6.40 6.11 15.58; O98 7.57 2.85 16.17; Mn101 6.75 4.32 17.03; C102 6.94 6.37 20.09; C103 5.57 5.81 19.75; C104 5.18 4.70 20.73; N105 5.58 5.31 18.39; C106 4.56 5.43 17.55; C107 3.21 5.98 17.93; N108 4.86 5.04 16.31; C109 3.89 4.74 15.27; C110 4.62 4.90 13.94; C111 3.33 3.33 15.44; H112 7.21 7.17 19.40; H113 6.97 6.76 21.11; H114 7.70 5.58 20.01; H115 4.84 6.62 19.84; H116 5.17 5.06 21.76; H117 4.19 4.29 20.49; H118 5.90 3.88 20.66; H119 3.21 7.07 17.81; H120 2.42 5.58 17.30; H121 2.98 5.77 18.98; H122 3.06 5.46 15.30; H123 4.00 4.60 13.10; H124 4.91 5.94 13.79; H125 5.52 4.29 13.94; H126 2.83 3.23 16.41; H127 4.14 2.60 15.39; H128 2.61 3.10 14.66", "the saddle": "Si72 8.39 6.59 14.70; O96 7.33 5.99 15.76; H97 6.22 5.85 15.74; O98 7.57 2.81 16.19; Mn101 6.89 4.34 17.04; C102 7.03 6.45 20.03; C103 5.66 5.87 19.68; C104 5.30 4.72 20.62; N105 5.69 5.41 18.30; C106 4.69 5.58 17.46; C107 3.33 6.09 17.85; N108 5.00 5.27 16.18; C109 4.01 4.88 15.18; C110 4.71 4.92 13.84; C111 3.45 3.49 15.49; H112 7.28 7.27 19.36; H113 7.05 6.81 21.06; H114 7.80 5.68 19.93; H115 4.92 6.67 19.79; H116 5.29 5.05 21.66; H117 4.31 4.31 20.38; H118 6.03 3.91 20.52; H119 3.33 7.18 17.75; H120 2.56 5.70 17.19; H121 3.08 5.84 18.88; H122 3.18 5.60 15.17; H123 4.06 4.60 13.03; H124 5.06 5.92 13.62; H125 5.58 4.26 13.86; H126 2.96 3.46 16.46; H127 4.25 2.75 15.48; H128 2.71 3.21 14.73", "the path's end": "Si72 8.38 6.57 14.72; O96 7.30 6.02 15.75; H97 5.41 5.67 15.84; O98 7.53 2.81 16.19; Mn101 7.06 4.50 16.91; C102 6.64 5.85 20.15; C103 5.49 5.00 19.65; C104 5.60 3.56 20.15; N105 5.50 5.01 18.19; C106 4.40 5.07 17.49; C107 3.02 4.99 18.06; N108 4.53 5.26 16.16; C109 3.73 4.62 15.09; C110 4.55 4.82 13.83; C111 3.48 3.15 15.37; H112 6.57 6.87 19.77; H113 6.66 5.88 21.24; H114 7.60 5.43 19.81; H115 4.55 5.43 20.01; H116 5.62 3.53 21.24; H117 4.77 2.95 19.80; H118 6.53 3.11 19.78; H119 2.84 5.89 18.65; H120 2.27 4.96 17.27; H121 2.90 4.13 18.72; H122 2.77 5.14 15.01; H123 4.07 4.35 12.97; H124 4.66 5.88 13.61; H125 5.54 4.38 13.95; H126 2.90 2.98 16.28; H127 4.43 2.60 15.46; H128 2.92 2.71 14.54"}, "run_times": ["search for the lowest product with the learned potential PET-MAD and D3(BJ), 2 runs (128 to 156 atoms): 610 to 999 s each on 16 vCPUs (AMD EPYC).", "first guesses at the step's saddles with the learned potential PET-MAD and D3(BJ), 2 runs (128 to 156 atoms): 791 to 1,219 s each on 16 vCPUs (AMD EPYC).", "relaxations with a learned potential, and not DFT, 2 runs (100 to 128 atoms): 22 to 67 s each on one shared H100.", "checks of the proposed structures with the learned potential PET-MAD and D3(BJ), 3 runs (128 to 156 atoms): 180 to 662 s each on 8 vCPUs (AMD EPYC).", "r²SCAN+rVV10 relaxation in our DFT code, with the learned potential PET-MAD choosing the steps, 12 runs (100 to 128 atoms): 30 to 618 s each on 16 vCPUs (AMD EPYC, Intel Xeon).", "r²SCAN+rVV10 single point in our DFT code, with a search for lower electronic states, 17 runs (100 to 128 atoms): 40 to 392 s each on 16 vCPUs (AMD EPYC, AMD EPYC 9755, Intel Xeon, Intel Xeon Platinum 8375C).", "r²SCAN+rVV10 relaxation of a molecule in our DFT code, with the learned potential PET-MAD choosing the steps (55 atoms): 225 s on 16 vCPUs (AMD EPYC).", "r²SCAN+rVV10 single point of a molecule in our DFT code, with a search for lower electronic states (55 atoms): 365 s on 16 vCPUs (Intel Xeon).", "search for the step's paths with the learned potential PET-MAD and D3(BJ) (128 atoms): 9,243 s on 16 vCPUs (AMD EPYC).", "searches for saddles and their ends with a learned potential, and not DFT, 3 runs (128 atoms): 24 to 296 s each on one shared H100.", "r²SCAN+rVV10 search for saddles and their ends in our DFT code, with the learned potential PET-MAD choosing the steps (128 atoms): 5,429 s on 16 vCPUs (AMD EPYC).", "r²SCAN+rVV10 relaxation of a molecule in our DFT code, with the learned potential PET-MAD choosing the steps, 2 runs (28 atoms): 34 to 61 s each on 8 vCPUs (AMD EPYC).", "r²SCAN+rVV10 single point of a molecule in our DFT code, with a search for lower electronic states, 3 runs (28 atoms): 38 to 63 s each on 8 vCPUs (AMD EPYC, AMD EPYC 9755).", "rev-vdW-DF2 single point in our DFT code, with a search for lower electronic states, 2 runs (100 to 128 atoms): 56 to 79 s each on 16 vCPUs (AMD EPYC).", "RPBE single point in our DFT code, with a search for lower electronic states, 2 runs (100 to 128 atoms): 46 to 56 s each on 16 vCPUs (AMD EPYC, Intel Xeon).", "HSE06-D3(BJ) single point in our DFT code, with a search for lower electronic states, 2 runs (100 to 128 atoms): 16 to 17 s each on one H100.", "ωB97M-V single point in our DFT code, with a search for lower electronic states, 2 runs (100 to 128 atoms): 40 to 44 s each on one H100.", "rev-vdW-DF2 single point of a molecule in our DFT code, with a search for lower electronic states (28 atoms): 37 s on 8 vCPUs (AMD EPYC 9755).", "RPBE single point of a molecule in our DFT code, with a search for lower electronic states (28 atoms): 18 s on 8 vCPUs (AMD EPYC 9755).", "HSE06-D3(BJ) single point of a molecule in our DFT code, with a search for lower electronic states (28 atoms): 10 s on one H100.", "ωB97M-V single point of a molecule in our DFT code, with a search for lower electronic states (28 atoms): 25 s on one H100.", "rev-vdW-DF2 single points on 3 structures in our DFT code, with a search for lower electronic states (128 atoms): 199 s on 16 vCPUs (AMD EPYC).", "RPBE single points on 3 structures in our DFT code, with a search for lower electronic states (128 atoms): 153 s on 16 vCPUs (AMD EPYC).", "HSE06-D3(BJ) single points on 3 structures in our DFT code, with a search for lower electronic states (128 atoms): 50 s on one H100.", "ωB97M-V single points on 3 structures in our DFT code, with a search for lower electronic states (128 atoms): 102 s on one H100.", "r²SCAN+rVV10 single points on 3 structures in our DFT code, with a search for lower electronic states (128 atoms): 1,132 s on 16 vCPUs (Intel Xeon).", "r²SCAN+rVV10 force constants by finite differences in our DFT code, 4 runs (100 to 128 atoms): 369 to 3,356 s each on 16 vCPUs (AMD EPYC, Intel Xeon).", "r²SCAN+rVV10 force constants by finite differences in our DFT code (28 atoms): 747 s on 8 vCPUs (AMD EPYC 9755)."]}